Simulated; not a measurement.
{"material": "NbN on β-Ga₂O₃(100)", "family": "contacts to zinc oxide and gallium oxide", "design": {"semiconductor": "beta-Ga2O3", "face": "(100)", "contact": "NbN"}, "name": "NbN on β-Ga₂O₃(100)", "semiconductor": "beta-Ga2O3", "semiconductor_face": "(100)", "contact": "NbN", "contact_structure": "rock salt", "contact_space_group": "Fm-3m", "spin": "none, so any magnetic order is left out", "terminating_element": null, "segregated_element": null, "method": "Periodic cells of alternating semiconductor and contact, each with two interfaces and its own orientation of the contact, which takes the strain. The learned potential PET-MAD chose each cell's endings and arrangement. The DFT code then relaxed all but the semiconductor's middle in r²SCAN (PAW, 480 eV). A barrier joins r²SCAN's Fermi level to the bulk's HSE06 band edges through the electrostatic potential in that middle. It and the interface energy are means of the cell's two interfaces. The interface energy is against the bulk semiconductor and a bulk supercell of the strained contact that is free to distort, at the chemical potentials given, which are in the middle of any range that is left free, and against the pure element for any added atoms. That supercell has the area in which the cell was searched, and is at least 8 Å thick. The interface energy with no reservoir has each cell at the potentials that favour it least, of those that the two crystals allow. A relaxation has settled once its forces are under 0.12 eV/Å and the next step promises under 0.03 eV, or once they are under 0.35 eV/Å and two steps have gained under 0.03 eV.", "check_against_measurements": {"summary": "This method failed its comparison with measurements on such contacts. Against published electron barriers of 28 contacts on ZnO and β-Ga₂O₃, it was 0.57 eV off (root mean square), and 0.28 eV too low on average. The difference between two contacts was 0.75 eV off, which is worse than the 0.25 eV of predicting none, as it makes barriers vary with the metal far more than measured ones do. Compounds and interface energies are unchecked. That comparison came before the search was made to favour stoichiometric faces, and a rerun of most of its cases was still worse than predicting none. The calculated gaps of ZnO and β-Ga₂O₃ are only 2.50 and 4.19 eV, against a measured 3.35 (as quoted in Allen's thesis, University of Canterbury, 2008) and 4.88 (as quoted by Mock et al., Physical Review B 96, 245205, 2017), so hole barriers are probably too low. So these values are this method's, and aren't known to be a real contact's.", "properties": {}}, "notes": ["with one cell, the barrier is that of the arrangement found, and another search could give a different one", "every interface is clean and at 0 K; the search lets the outer 3 to 4 Å of each crystal mix, which for a reactive metal can take up most or all of the contact, as that may be only 11 Å thick", "the search is short and can miss the lowest arrangement, and the barriers have no image lowering or band bending", "the k-mesh is shifted to leave out the zone's centre, so states at a band's very edge aren't sampled; a negative barrier means that the Fermi level lies in the band, and its size is rough", "in choosing the cells, any more or less O than a stoichiometric face has was priced at whichever end of the semiconductor's range of chemical potentials favours it least"], "caution": "Some of these results are doubtful; see the notes after them.", "electron_barrier_eV": -0.08, "hole_barrier_eV": 4.27, "hse06_band_gap_eV": 4.19, "interface_energy_J_per_m2": 0.02, "interface_energy_with_no_reservoir_J_per_m2": 0.02, "values_are": "means over the cells", "cells_without_a_result": 0, "barrier_standard_error_eV": 0.27, "barrier_standard_error_is": "from the 0.27 eV by which such a contact's cells usually scatter", "chemical_potentials_against_the_elements_eV": {"Ga": -2.61, "O": -1.74, "Nb": -1.11, "N": -1.11}, "cells": [{"contact_face": "(100)", "contact_strains_percent": [-2.6, -6.9], "area_angstrom2": 35.3, "formula": "Ga32N24Nb24O48", "electron_barrier_eV": -0.08, "hole_barrier_eV": 4.27, "interface_energy_J_per_m2": 0.02, "k_mesh": [6, 4, 1], "largest_force_eV_per_angstrom": 0.114, "relaxation_settled": true, "thickest_mixed_layer_angstrom": 0.0, "contact_atoms": 48, "contact_atoms_over_3.6_angstrom_from_the_semiconductors": 32, "structure_from_the_learned_potential": {"lattice_angstrom": [[0.0, 5.808, 0.0], [-6.077, 0.0, 0.0], [-0.009, -0.022, 37.829]], "species": ["N", "N", "N", "N", "Nb", "Nb", "Nb", "Nb", "Nb", "Nb", "Nb", "Nb", "N", "N", "N", "N", "O", "O", "O", "O", "Ga", "Ga", "Ga", "Ga", "O", "O", "O", "O", "Ga", "Ga", "Ga", "Ga", "O", "O", "O", "O", "O", "O", "O", "O", "Ga", "Ga", "Ga", "Ga", "O", "O", "O", "O", "Ga", "Ga", "Ga", "Ga", "O", "O", "O", "O", "O", "O", "O", "O", "Ga", "Ga", "Ga", "Ga", "O", "O", "O", "O", "Ga", "Ga", "Ga", "Ga", "O", "O", "O", "O", "O", "O", "O", "O", "Ga", "Ga", "Ga", "Ga", "O", "O", "O", "O", "Ga", "Ga", "Ga", "Ga", "O", "O", "O", "O", "N", "N", "N", "N", "Nb", "Nb", "Nb", "Nb", "Nb", "Nb", "Nb", "Nb", "N", "N", "N", "N", "N", "N", "N", "N", "Nb", "Nb", "Nb", "Nb", "N", "N", "N", "N", "Nb", "Nb", "Nb", "Nb"], "cartesian_positions_angstrom": [[-4.554, 1.483, -15.625], [-4.55, 4.381, -15.619], [-1.511, 1.482, -15.625], [-1.516, 4.382, -15.619], [-3.035, 0.03, -15.304], [0.004, 0.025, -15.304], [-3.032, 2.929, -15.266], [-6.072, 2.934, -15.266], [-1.518, 1.442, -13.309], [-4.557, 1.442, -13.309], [-4.555, 4.419, -13.307], [-1.517, 4.419, -13.307], [-3.036, 0.027, -13.066], [-6.074, 0.027, -13.066], [-3.037, 2.932, -12.971], [-6.076, 2.932, -12.971], [-4.557, 1.606, -11.037], [-1.518, 1.606, -11.037], [-4.556, 4.25, -11.02], [-1.518, 4.249, -11.02], [-3.038, 2.925, -10.841], [-6.076, 2.925, -10.841], [-4.555, 0.027, -10.028], [-1.517, 0.027, -10.028], [-6.074, 0.055, -9.023], [-3.036, 0.054, -9.023], [-3.037, 2.903, -8.948], [0.001, 2.902, -8.948], [-4.556, 2.922, -7.868], [-1.518, 2.922, -7.867], [0.001, 5.749, -7.042], [-3.038, 5.75, -7.042], [-1.518, 4.542, -7.041], [-4.556, 4.541, -7.041], [-4.556, 1.339, -6.92], [-1.517, 1.338, -6.92], [-3.037, 0.149, -5.085], [0.0, 0.149, -5.085], [-3.038, 2.77, -4.931], [0.0, 2.77, -4.931], [-1.519, 1.561, -4.864], [-4.557, 1.561, -4.864], [-3.038, 4.38, -4.054], [0.0, 4.38, -4.054], [-1.519, 4.423, -3.02], [-4.557, 4.423, -3.02], [-1.519, 1.426, -2.931], [-4.557, 1.426, -2.931], [0.0, 1.469, -1.897], [-3.038, 1.469, -1.897], [-1.519, 4.288, -1.087], [-4.557, 4.288, -1.087], [0.0, 3.079, -1.02], [-3.038, 3.079, -1.02], [0.0, 5.69, -0.913], [-3.038, 5.69, -0.913], [-1.519, 4.504, 0.913], [-4.557, 4.504, 0.913], [-1.519, 1.308, 1.02], [-4.557, 1.308, 1.02], [0.0, 0.099, 1.087], [-3.038, 0.099, 1.087], [-1.519, 2.918, 1.897], [-4.557, 2.918, 1.897], [0.0, 2.961, 2.931], [-3.038, 2.961, 2.931], [0.0, 5.772, 3.02], [-3.038, 5.772, 3.02], [-4.557, 0.006, 4.054], [-1.519, 0.006, 4.054], [0.0, 2.826, 4.864], [-3.038, 2.826, 4.864], [-4.557, 1.616, 4.931], [-1.519, 1.616, 4.931], [-4.557, 4.238, 5.086], [-1.519, 4.238, 5.086], [-0.001, 3.045, 6.921], [-3.038, 3.046, 6.921], [-3.04, 5.649, 7.045], [-0.001, 5.65, 7.045], [-4.559, 4.444, 7.042], [-1.52, 4.444, 7.042], [-3.038, 1.463, 7.868], [0.0, 1.463, 7.869], [-4.557, 1.482, 8.948], [-1.519, 1.483, 8.948], [-4.557, 4.326, 9.023], [-1.519, 4.326, 9.023], [0.0, 4.357, 10.029], [-3.038, 4.357, 10.029], [-4.557, 1.459, 10.84], [-1.519, 1.459, 10.84], [-3.038, 0.136, 11.019], [0.0, 0.136, 11.019], [-3.038, 2.777, 11.036], [-0.0, 2.777, 11.036], [-4.557, 1.455, 12.978], [-1.519, 1.455, 12.978], [-4.557, 4.36, 13.075], [-1.518, 4.36, 13.075], [-0.0, 2.943, 13.314], [-3.039, 5.774, 13.313], [-6.077, 5.774, 13.313], [-3.038, 2.943, 13.314], [-4.561, 1.459, 15.276], [-1.522, 1.453, 15.276], [-4.561, 4.356, 15.314], [-1.523, 4.362, 15.314], [-6.077, 5.813, 15.624], [-0.006, 2.906, 15.63], [-3.044, 5.814, 15.624], [-3.038, 2.905, 15.63], [-1.521, 1.455, 17.581], [-4.561, 1.458, 17.581], [-1.523, 4.363, 17.602], [-4.56, 4.36, 17.602], [-0.005, 2.907, 17.938], [-3.04, 2.906, 17.938], [-0.002, 5.813, 17.935], [-3.043, 5.815, 17.935], [-0.003, 5.809, 20.232], [-3.042, 5.812, 20.232], [-0.004, 2.909, 20.252], [-3.041, 2.907, 20.252], [-4.563, 1.458, 19.9], [-1.522, 1.456, 19.9], [-4.56, 4.357, 19.902], [-1.525, 4.359, 19.902]]}, "structure_relaxed_in_r2scan": {"lattice_angstrom": [[0.0, 5.808, 0.0], [-6.077, 0.0, 0.0], [0.002, -0.107, 38.113]], "species": ["N", "N", "N", "N", "Nb", "Nb", "Nb", "Nb", "Nb", "Nb", "Nb", "Nb", "N", "N", "N", "N", "O", "O", "O", "O", "Ga", "Ga", "Ga", "Ga", "O", "O", "O", "O", "Ga", "Ga", "Ga", "Ga", "O", "O", "O", "O", "O", "O", "O", "O", "Ga", "Ga", "Ga", "Ga", "O", "O", "O", "O", "Ga", "Ga", "Ga", "Ga", "O", "O", "O", "O", "O", "O", "O", "O", "Ga", "Ga", "Ga", "Ga", "O", "O", "O", "O", "Ga", "Ga", "Ga", "Ga", "O", "O", "O", "O", "O", "O", "O", "O", "Ga", "Ga", "Ga", "Ga", "O", "O", "O", "O", "Ga", "Ga", "Ga", "Ga", "O", "O", "O", "O", "N", "N", "N", "N", "Nb", "Nb", "Nb", "Nb", "Nb", "Nb", "Nb", "Nb", "N", "N", "N", "N", "N", "N", "N", "N", "Nb", "Nb", "Nb", "Nb", "N", "N", "N", "N", "Nb", "Nb", "Nb", "Nb"], "cartesian_positions_angstrom": [[-4.558, 1.484, -15.679], [-4.558, 4.414, -15.624], [-1.52, 1.484, -15.679], [-1.52, 4.414, -15.624], [-3.039, 0.048, -15.378], [-0.001, 0.049, -15.378], [-3.039, 2.949, -15.39], [-6.077, 2.948, -15.391], [-1.519, 1.506, -13.334], [-4.558, 1.506, -13.334], [-4.558, 4.372, -13.328], [-1.519, 4.372, -13.328], [-3.039, 0.033, -13.185], [-6.077, 0.033, -13.184], [-3.039, 2.938, -12.83], [-6.077, 2.938, -12.828], [-4.558, 1.589, -11.009], [-1.52, 1.588, -11.009], [-4.558, 4.275, -10.987], [-1.52, 4.276, -10.987], [-3.038, 2.93, -10.834], [-6.077, 2.93, -10.834], [-4.558, 0.033, -10.008], [-1.52, 0.033, -10.008], [-6.077, 0.049, -8.972], [-3.039, 0.048, -8.971], [-3.039, 2.915, -8.902], [0.0, 2.914, -8.902], [-4.558, 2.931, -7.852], [-1.519, 2.931, -7.852], [0.0, 5.744, -7.038], [-3.038, 5.744, -7.038], [-1.52, 4.536, -6.966], [-4.557, 4.536, -6.966], [-4.558, 1.343, -6.874], [-1.518, 1.343, -6.874], [-3.038, 0.158, -5.043], [-0.0, 0.158, -5.044], [-3.038, 2.77, -4.931], [0.0, 2.77, -4.931], [-1.519, 1.561, -4.864], [-4.557, 1.561, -4.864], [-3.038, 4.38, -4.054], [0.0, 4.38, -4.054], [-1.519, 4.423, -3.02], [-4.557, 4.423, -3.02], [-1.519, 1.426, -2.931], [-4.557, 1.426, -2.931], [0.0, 1.469, -1.897], [-3.038, 1.469, -1.897], [-1.519, 4.288, -1.087], [-4.557, 4.288, -1.087], [0.0, 3.079, -1.02], [-3.038, 3.079, -1.02], [0.0, 5.69, -0.913], [-3.038, 5.69, -0.913], [-1.519, 4.504, 0.913], [-4.557, 4.504, 0.913], [-1.519, 1.308, 1.02], [-4.557, 1.308, 1.02], [0.0, 0.099, 1.087], [-3.038, 0.099, 1.087], [-1.519, 2.918, 1.897], [-4.557, 2.918, 1.897], [0.0, 2.961, 2.931], [-3.038, 2.961, 2.931], [0.0, 5.772, 3.02], [-3.038, 5.772, 3.02], [-4.557, 0.006, 4.054], [-1.519, 0.006, 4.054], [0.0, 2.826, 4.864], [-3.038, 2.826, 4.864], [-4.557, 1.616, 4.931], [-1.519, 1.616, 4.931], [-4.557, 4.229, 5.04], [-1.519, 4.229, 5.04], [-0.001, 3.039, 6.876], [-3.039, 3.039, 6.876], [-3.039, 5.653, 6.971], [-0.0, 5.653, 6.971], [-4.558, 4.446, 7.035], [-1.519, 4.446, 7.035], [-3.037, 1.451, 7.853], [0.001, 1.451, 7.853], [-4.556, 1.465, 8.902], [-1.518, 1.466, 8.902], [-4.555, 4.346, 8.968], [-1.516, 4.346, 8.968], [0.003, 4.359, 10.005], [-3.036, 4.359, 10.005], [-4.555, 1.46, 10.833], [-1.517, 1.46, 10.833], [-3.036, 0.116, 10.986], [0.002, 0.116, 10.986], [-3.036, 2.803, 11.005], [0.002, 2.802, 11.004], [-4.557, 1.451, 12.832], [-1.518, 1.451, 12.832], [-4.556, 4.356, 13.177], [-1.518, 4.356, 13.177], [0.0, 2.886, 13.329], [-3.038, 5.822, 13.324], [-6.076, 5.822, 13.324], [-3.037, 2.886, 13.329], [-4.556, 1.442, 15.378], [-1.518, 1.442, 15.378], [-4.556, 4.344, 15.376], [-1.517, 4.342, 15.376], [-6.075, 5.787, 15.62], [0.002, 2.906, 15.668], [-3.037, 5.787, 15.62], [-3.037, 2.906, 15.668], [-1.518, 1.425, 17.566], [-4.556, 1.424, 17.567], [-1.518, 4.36, 17.776], [-4.556, 4.359, 17.777], [0.002, 2.855, 17.981], [-3.037, 2.855, 17.981], [0.001, 5.839, 18.065], [-3.036, 5.838, 18.065], [0.002, 5.733, 20.323], [-3.037, 5.733, 20.323], [0.002, 2.862, 20.535], [-3.037, 2.863, 20.535], [-4.555, 1.429, 20.119], [-1.518, 1.429, 20.119], [-4.556, 4.256, 20.029], [-1.517, 4.256, 20.029]]}}], "notes_on_the_results": {"notes": ["at this strain the contact's ideal crystal is unstable, and distorts in the cell as it does in the bulk; the interface energy is rough, since a thin film needn't distort just as that bulk does, and each 0.03 eV an atom between them is worth about 0.3 J/m², or 33% of a typical 1 J/m²", "at electron barriers under 0.31 eV the Fermi level is inside r²SCAN's own conduction band, whose electrons may hold the barrier up", "the valence edge is the highest level on the k-mesh, without spin–orbit coupling, so the gap and the hole barrier may be a little over this method's converged values"]}, "run_times": ["structure search with the learned potential PET-MAD, 2 runs (128 to 199 atoms): 678 to 743 s each on 16 vCPUs (AMD EPYC).", "r²SCAN relaxation (128 atoms): 129 s on 16 vCPUs (AMD EPYC).", "r²SCAN single point (128 atoms): 295 s on 16 vCPUs (AMD EPYC).", "relaxation of the strained bulk contact with the learned potential PET-MAD (2 atoms): 13 s on 4 vCPUs (AMD EPYC).", "relaxations of a shaken bulk supercell with the learned potential PET-MAD (32 atoms): 26 s on 16 vCPUs (AMD EPYC).", "r²SCAN relaxation of a bulk supercell of the contact in the DFT code (32 atoms): 53 s on 16 vCPUs (Intel Xeon).", "r²SCAN single point of a bulk supercell of the contact in the DFT code, 2 runs (32 atoms): 42 to 44 s each on 16 vCPUs (Intel Xeon).", "r²SCAN single points of the bulk references in the DFT code (2 atoms): 3 s on 16 vCPUs (AMD EPYC)."]}